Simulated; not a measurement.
{"formula": "TaNi5Cu2", "space_group": "I4/mmm", "property": "Bader charges", "method": {"name": "r²SCAN, with Bader's analysis of the density", "program": "our DFT code", "known_error": "In our tests on over 100 crystals, our DFT code's and VASP's mean charges of an element differed by 0.01 e in the median, and by about 0.3 e at most, in perchlorates, where our DFT code's match a calculation with all the electrons."}, "notes": ["Sites are numbered by element in the order of the structure's list, and are given only where an element's atoms differ by 0.05 e or more.", "A Bader charge is not an oxidation state: in a salt it's usually smaller, and in an alloy it also counts how the atoms share the space.", "Our own script averages the atoms' charges, and gives any maximum of the density on a bond between two like atoms of a non-metal or metalloid to those atoms.", "Electrons between the atoms, as in an electride, count as an atom's unless the density has a maximum there.", "The values leave out spin–orbit coupling."], "structure": {"cell": {"a": 3.631, "c": 13.91}, "sites": [["Ta", "2a", 0, 0, 0], ["Ni", "2b", 0, 0, 0.5], ["Ni", "8g", 0, 0.5, 0.1272], ["Cu", "4e", 0, 0, 0.2521]], "relaxed_in": "r²SCAN", "starting_structure": "a calculated one from the Alexandria database"}, "values": {"mean_charges_e": {"Ta": 1.36, "Ni": -0.28, "Cu": 0.01}, "charges_of_unlike_sites_e": {"Ni1": -0.38, "Ni2": -0.25}, "mean_basin_volumes_Å3": {"Ta": 12.2, "Ni": 11.4, "Cu": 11.1}}, "ground_state": {"method": "r²SCAN", "program": "our DFT code", "energy_above_hull_meV_per_atom": 22, "magnetic_order": "none"}, "run_times": {"this_property": ["Our DFT code, r²SCAN single point with Bader charges (8 atoms, 1,125 k-points): 54 s on 4 vCPUs (AMD EPYC)."]}}